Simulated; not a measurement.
{"formula": "Sc6Sb3As2Te", "space_group": "C2/m", "property": "optical response and colour of a metal", "method": {"name": "r²SCAN", "program": "dft", "known_error": "In our tests on 21 metals, its reflectance near 633 nm missed the measured one by 4 percentage points in the median, but by 19 to 28 in copper, TiN and AuAl₂, and in an earlier test by 38 in VN."}, "notes": ["The spectrum is that of independent particles, without local fields or spin–orbit coupling. The free electrons' damping isn't calculated, but taken as 0.1 eV. The transitions between bands are smeared by 0.1 eV, and their lifetimes, which would smooth peaks and dips, are left out.", "A reflectance is a flat surface's at normal incidence, and the colour is that of its mirror reflection in daylight. They and ε are means over polarisations. The film is free-standing and has that mean ε, and the sunlight is AM1.5G. The sphere is far smaller than the wavelength, and a value for a range is a mean over photon energy.", "The lowest plasmon is taken as the first energy at which ε₁ rises through zero with an ε₂ under 2, or under 5 if that zero is sharp. The strongest peak of energy loss can lie far higher. Over 8 eV ε₁ often grazes zero, so the plasmon can be many eV wide, and another zero could have counted. Its energy hasn't been tested against measurement."], "values": {"unscreened_plasma_energy_of_free_electrons_eV": 3.05, "least_unscreened_plasma_energy_over_polarisations_eV": 2.88, "polarisation_of_plasmon_and_onset": "in the direction in which the crystal conducts best", "lowest_plasmon_eV": 16.33, "interband_onset_eV": null, "reflectance_percent": {"450 nm": 44, "550 nm": 39, "633 nm": 40, "650 nm": 41}, "permittivity_at_633_nm": {"ε1": 8.2, "ε2": 13}, "interband_ε2": {"0.5 eV": 2.2, "0.75 eV": 6.3, "1 eV": 10, "1.25 eV": 12, "1.5 eV": 12, "2 eV": 12, "3 eV": 14, "5 eV": 7.6}, "colour_CIELAB": {"L*": 69, "a*": 2, "b*": -4, "C*": 5}, "sunlight_absorbed_by_an_opaque_piece_percent": 59, "daylight_through_a_10_nm_film_percent": 34, "width_of_hyperbolic_range_eV": 0.0, "absorption_of_a_small_sphere_in_water_um2_per_um3": {"400 to 700 nm": 12, "700 to 1350 nm": 5.2}, "mean_interband_ε2_from_800_to_2500_nm": 9.1}, "structure": {"cell": {"a": 17.722, "b": 4.051, "c": 8.155, "beta": 103.49}, "sites": [["Sc", "4i", 0.1725, 0, 0.0729], ["Sc", "4i", 0.1725, 0, 0.6018], ["Sc", "4i", 0.4915, 0, 0.2388], ["Sb", "2a", 0, 0, 0], ["Sb", "4i", 0.3378, 0, 0.6677], ["As", "4i", 0.3318, 0, 0.1654], ["Te", "2c", 0, 0, 0.5]], "relaxed_in": "r²SCAN", "starting_structure": "a calculated one from the Alexandria database"}, "ground_state": {"method": "r²SCAN", "program": "dft", "energy_above_hull_meV_per_atom": 37, "magnetic_order": "none"}, "notes_on_the_results": {"notes": ["The free electrons' plasma energy is 3.05 eV (3.2 along b, 3.1 at 28° from c and 2.9 at 14° from a). The plasmon is given for light polarised in the direction in which the crystal conducts best. That polarisation's ε₁ first rises through zero at 0.68 eV, but with an ε₂ of 8.7 that is too damped to count as a plasmon. The lowest zero that is sharp, or has little loss, is the plasmon at 16.33 eV.", "Up to 8 eV, the mean ε₂ of the transitions between bands has a local peak of 15 at 2.8 eV. For light polarised in the direction in which the crystal conducts best, the ε₂ of the transitions between bands is already over 1 at 0.3 eV, the lowest energy that is looked at, so no onset is given. A clear window, in which it stays under 1 just above the plasmon, is looked for only where the plasmon lies under 5 eV.", "At 633 nm, depending on the polarisation, the reflectance runs from 38 to 43%, a contrast of 5 points.", "Between 0.5 and 5 eV, a small sphere of it in water absorbs with its most prominent peak at 0.62 eV, where its cross-section for each volume is 8.4 μm² per μm³ and ε is −3.3 + 7.4i for the polarisation that absorbs most. By 5 eV that cross-section has risen further, to 63. The sphere's plasmon needs ε₁ near −3.5 and a small ε₂.", "From 5.42 eV to 6.14 eV, ε₁ is negative for one polarisation and positive for another, and that is the widest of several such stretches. But to count as hyperbolic it has to be larger in size than ε₂ in both, and no such range is 0.05 eV wide. Within that stretch it comes nearest at 5.88 eV, where ε is −0.53 + 6.9i at 29° from a and 0.45 + 6.8i at 16° from c."]}, "run_times": {"this_property": ["r²SCAN single point with independent-particle optics (12 atoms, 240 k-points, 120-point k-mesh for the optics, 190 bands, k·p interpolation between the k-points): 60 s on 16 vCPUs (AMD EPYC)."]}}